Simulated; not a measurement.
{"formula": "LiTlPtF6", "space_group": "P-31c", "property": "spin–orbit splittings at the band edges", "method": {"name": "r²SCAN with spin–orbit coupling", "program": "dft", "known_error": "In our tests on 11 semiconductors with no atom heavier than tellurium, r²SCAN's split-off energies were typically 5% under the measured ones (in Carrier and Wei, arXiv:cond-mat/0403409), while its gaps are usually too narrow, and its spin splittings have had only one test against measurement (Sakano et al., arXiv:1205.3005)."}, "notes": ["The bands, and so the gap, were made self-consistent with spin–orbit coupling, with no atom moved.", "The crystal has an inversion, which with time reversal keeps every level twofold, so no band's spins are split.", "Coordinates of k are in the reciprocal axes of the conventional cell.", "The remaining notes are on the crystal's structure and ground state.", "In our tests on compounds of Rh, Ir, Pd, Pt or Au with oxygen or a halogen, the gap in r²SCAN was typically 30 to 50% narrower than HSE06's, which may itself be too wide."], "values": {"r²SCAN_gap_without_the_coupling_eV": 2.87, "r²SCAN_gap_with_the_coupling_eV": 2.79, "valence_top_at": "near k = (0.67, −0.33, 0.46)", "conduction_bottom_at": "M", "valence_spin_splitting_meV": 0, "valence_spin_splitting_coefficient_α_eV_Å": 0, "conduction_spin_splitting_meV": 0, "conduction_spin_splitting_coefficient_α_eV_Å": 0}, "structure": {"cell": {"a": 5.239, "c": 12.321}, "sites": [["Li", "2c", "1/3", "2/3", 0.25], ["Tl", "2b", 0, 0, 0], ["Pt", "2d", "2/3", "1/3", 0.25], ["F", "12i", 0.0146, 0.3673, 0.6624]], "relaxed_in": "r²SCAN", "starting_structure": "a calculated one from the Alexandria database"}, "ground_state": {"method": "r²SCAN", "program": "dft", "energy_above_hull_meV_per_atom": 30, "magnetic_order": "none"}, "notes_on_the_results": {"notes": ["Without the coupling, neither edge is a threefold level that lies clear of the other bands, so no split-off energy is given."]}, "run_times": {"this_property": ["r²SCAN+SOC single point with band energies (18 atoms, 48 k-points, with a search for the band edges over many further k-points): 30 s on 16 vCPUs (Intel Xeon)."]}}